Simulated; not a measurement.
{"formula": "Ti2Sn3O10", "space_group": "Cmm2", "property": "electronic permittivity and Born charges", "method": {"name": "HSE06 perturbation theory, with the ions held, on the structure from r²SCAN", "program": "dft", "known_error": "In our tests of HSE06 on 19 crystals without moments, the electronic permittivity was typically 2% from the measured one, and at worst 35% too low."}, "notes": ["The indices and the reflectance, at normal incidence, hold well below the gap and above the vibrations, and the polarisability is by Clausius and Mossotti's relation. A single permittivity is a mean over directions, and the single index and the reflectance follow from the mean electronic permittivity. The principal indices are listed lowest first, and the birefringence is their spread.", "Tensors have x along a and y in the plane of a and b, and a Born tensor is that of the atom at its site's listed position, with a row for each direction of the field. An element's sites are numbered in the structure's order.", "The structure's stability wasn't tested in HSE06.", "The values leave out spin–orbit coupling.", "The remaining notes are on the crystal's structure and ground state.", "The gap in r²SCAN is typically 20 to 30% too narrow, by our tests."], "values": {"electronic_permittivity": 4.63, "refractive_index": 2.15, "principal_refractive_indices": [2.085, 2.129, 2.235], "birefringence": 0.15, "reflectance_below_the_gap": 0.133, "electronic_polarisability_Å3_per_formula_unit": 22.4, "electronic_permittivity_tensor": [[4.53, 0, 0], [0, 4.35, 0], [0, 0, 5.0]], "born_charges_e": [{"site": "Ti1", "mean": 5.74, "tensor": [[6.15, 0, 0], [0, 4.31, 0], [0, 0, 6.76]]}, {"site": "Ti2", "mean": 5.75, "tensor": [[6.17, 0, 0], [0, 4.34, 0], [0, 0, 6.74]]}, {"site": "Ti3", "mean": 5.96, "tensor": [[6.5, 0, 0], [0, 5.48, 0], [0, 0, 5.91]]}, {"site": "Ti4", "mean": 6.0, "tensor": [[5.56, 0, 0], [0, 6.55, 0], [0, 0, 5.88]]}, {"site": "Sn1", "mean": 4.49, "tensor": [[4.81, 0, 0], [0, 3.58, 0], [0, 0, 5.09]]}, {"site": "Sn2", "mean": 4.49, "tensor": [[4.5, 0, 0], [0, 3.3, 0], [0, 0, 5.67]]}, {"site": "Sn3", "mean": 4.65, "tensor": [[4.6, 0, 0], [0, 5.25, 0], [0, 0, 4.11]]}, {"site": "Sn4", "mean": 4.59, "tensor": [[3.99, 0, 0], [0, 4.88, 0], [0, 0, 4.9]]}, {"site": "Sn5", "mean": 4.57, "tensor": [[3.84, 0, 0], [0, 4.88, 0], [0, 0, 5.0]]}, {"site": "Sn6", "mean": 4.67, "tensor": [[4.24, 0, 0], [0, 4.91, 0], [0, 0, 4.85]]}, {"site": "O1", "mean": -2.51, "tensor": [[-4.05, 0, -0.11], [0, -1.36, 0], [-0.05, 0, -2.11]]}, {"site": "O2", "mean": -2.5, "tensor": [[-4.04, 0, 0.07], [0, -1.36, 0], [0.04, 0, -2.11]]}, {"site": "O3", "mean": -2.74, "tensor": [[-4.4, 0, 0.74], [0, -1.33, 0], [0.57, 0, -2.49]]}, {"site": "O4", "mean": -2.3, "tensor": [[-2.78, 0, 0.05], [0, -1.42, 0], [0, 0, -2.71]]}, {"site": "O5", "mean": -2.49, "tensor": [[-3.12, 0, -0.6], [0, -1.39, 0], [-0.56, 0, -2.97]]}, {"site": "O6", "mean": -2.67, "tensor": [[-1.32, 0, 0], [0, -3.3, 0.01], [0, 0.01, -3.39]]}, {"site": "O7", "mean": -2.49, "tensor": [[-1.38, 0, 0], [0, -3.04, -0.53], [0, -0.63, -3.05]]}, {"site": "O8", "mean": -2.5, "tensor": [[-1.38, 0, 0], [0, -3.1, -0.51], [0, -0.54, -3.01]]}, {"site": "O9", "mean": -2.5, "tensor": [[-1.38, 0, 0], [0, -3.04, 0.5], [0, 0.62, -3.09]]}, {"site": "O10", "mean": -2.75, "tensor": [[-1.33, 0, 0], [0, -4.4, 0.7], [0, 0.57, -2.51]]}]}, "structure": {"cell": {"a": 6.634, "b": 6.643, "c": 15.552}, "sites": [["Ti", "2a", 0, 0, 0], ["Ti", "2a", 0, 0, 0.1942], ["Ti", "2a", 0, 0, 0.5923], ["Ti", "2b", 0, 0.5, 0.4989], ["Sn", "2a", 0, 0, 0.3975], ["Sn", "2a", 0, 0, 0.7962], ["Sn", "2b", 0, 0.5, 0.0977], ["Sn", "2b", 0, 0.5, 0.2973], ["Sn", "2b", 0, 0.5, 0.692], ["Sn", "2b", 0, 0.5, 0.8984], ["O", "4d", 0.297, 0, 0.1965], ["O", "4d", 0.2971, 0, 0.9987], ["O", "4d", 0.3008, 0, 0.5899], ["O", "4d", 0.3058, 0, 0.7954], ["O", "4d", 0.3085, 0, 0.4012], ["O", "4e", 0, 0.1869, 0.0973], ["O", "4e", 0, 0.1912, 0.2928], ["O", "4e", 0, 0.191, 0.6906], ["O", "4e", 0, 0.1909, 0.9018], ["O", "4e", 0, 0.1989, 0.5008]], "relaxed_in": "r²SCAN", "starting_structure": "a calculated one from the Materials Project"}, "ground_state": {"method": "r²SCAN", "program": "dft", "energy_above_hull_meV_per_atom": 32, "magnetic_order": "none"}, "run_times": {"this_property": ["HSE06 single point (30 atoms, 16 k-points): 23 s on 16 vCPUs (AMD EPYC).", "HSE06 DFPT permittivity and Born charges with their ground state (30 atoms, 16 k-points, further k-points of its own for the field's response): 2.0 min on 16 vCPUs (AMD EPYC).", "Together these used 38 vCPU-minutes."]}}